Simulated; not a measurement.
{"formula": "LaN", "space_group": "Fm-3m", "property": "sound speeds, the Debye temperature, and rough estimates of the thermal conductivity", "method": {"name": "Christoffel's equation for sound, starting from the crystal as relaxed in optB88-vdW", "program": "VASP 6.6.1", "run_in": "optB88-vdW", "by_quantity": ["Debye temperature, longitudinal speed of sound, transverse speed of sound: optB88-vdW, from the elastic constants"], "in_general": "The elastic constants, from strained cells in the ground state's own method, give the speeds and the Debye temperature. Cahill's model gives the conductivity of a glass, and Slack's formula a rough one for the crystal, with no scattering calculated and the anharmonicity guessed from Poisson's ratio. In our test on 51 measured crystals, with r²SCAN's elastic constants, Slack's was typically off by a factor of 2.6, either way. The ground state's own program gives the stresses. Our own scripts fit the elastic constants to them, and apply the published formulas."}, "structure": {"cell": {"a": 5.3}, "sites": [["La", "4a", 0, 0, 0], ["N", "4b", 0.5, 0.5, 0.5]], "relaxed_in": "optB88-vdW", "starting_structure": "a measured one from the Crystallography Open Database"}, "values": {"longitudinal_sound_speed_of_a_polycrystal_in_km/s": 5.69, "shear_sound_speed_of_a_polycrystal_in_km/s": 3.2, "Debye_mean_of_the_sound_speeds_in_km/s": 3.56, "highest_sound_speed_in_any_direction_in_km/s": 5.69, "lowest_sound_speed_in_any_direction_in_km/s": 3.19, "acoustic_impedance_of_a_polycrystal_in_MRayl": 38.8, "Debye_temperature_from_the_elastic_constants_in_K": 400, "least_lattice_thermal_conductivity_at_300_K_by_Cahill's_model_in_W/(m_K)": 0.85, "lattice_thermal_conductivity_at_300_K_by_Slack's_formula_in_W/(m_K)": null}, "notes_on_the_results": {"notes": ["Sound, from the elastic constants by VASP's optB88-vdW: in a polycrystal 5.69 km/s lengthwise and 3.20 in shear, from a bulk modulus of 127 GPa, a shear modulus of 69.9 GPa and a density of 6.82 g/cm³. Its acoustic impedance is 38.8 MRayl.", "The three waves' speeds in km/s are 5.68, 3.21 and 3.21 along a. Over all directions they range from 3.19 to 5.69.", "Debye temperature: 400 K, from a mean speed of 3.56 km/s, which is over the single crystal's directions and weights the slowest waves most.", "Cahill's model gives 0.85 W/(m K) at 300 K for the conductivity that its lattice would have as a glass, which is roughly the least that it could have.", "In optB88-vdW it is a metal, whose electrons carry and scatter heat, so Slack's estimate is left out."]}, "run_times": {"this_calculation": ["The learned potential PET-OMat, finite-difference Hessian to precondition DFT's relaxation, 2 runs (2 atoms): 1 s each on 4 vCPUs (Intel Xeon).", "VASP, optB88-vdW relaxation in a fixed cell for the elastic constants, 2 runs (2 atoms, 22×22×22 k-mesh, 1 step): 81 s to 2.3 min each on 16 vCPUs (AMD EPYC).", "Together these used 59 vCPU-minutes."]}}